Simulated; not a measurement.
{"formula": "HfTiO4", "space_group": "I-4m2", "property": "effective masses", "method": {"name": "r²SCAN without spin–orbit coupling or phonons, as the bare bands' conductivity masses, averaged over each edge's carriers at 300 K", "program": "The DFT code and BoltzTraP2 26.3.1", "known_error": "We have no test on bands as narrow as its holes', whose masses depend strongly on the functional, and whose real carriers often hop as small polarons, while in our tests the electrons' masses of 12 semiconductors were 8% off HSE06's."}, "notes": ["A carrier's mass is the harmonic mean over directions.", "The distance to the next band is the least at one k-point, among the states within 0.1 eV of the edge.", "Coordinates of k are in the reciprocal axes of the conventional cell.", "The remaining notes are on the crystal's structure and ground state.", "The gap in r²SCAN is typically 20 to 30% too narrow, by our tests."], "structure": {"cell": {"a": 3.889, "c": 10.081}, "sites": [["Hf", "2a", 0, 0, 0], ["Ti", "2c", 0, 0.5, 0.25], ["O", "4e", 0, 0, 0.2131], ["O", "4f", 0, 0.5, 0.0546]], "relaxed_in": "r²SCAN", "starting_structure": "a calculated one from the Open Quantum Materials Database"}, "values": {"electron_mass_mₑ": 0.94, "electron_masses_by_direction_mₑ": {"in the ab plane": 0.63, "along c": 23}, "electron_density_of_states_mass_mₑ": 1.7, "effective_density_of_conduction_states_at_300_K_per_cm3": 5.7e+19, "conduction_bottom_at": "Γ", "distance_to_the_next_conduction_band_eV": 1.14, "hole_mass_mₑ": 3.1, "hole_masses_by_direction_mₑ": {"in the ab plane": 2.9, "along c": 3.9}, "hole_density_of_states_mass_mₑ": 4.4, "effective_density_of_valence_states_at_300_K_per_cm3": 2.3e+20, "valence_top_at": "zone-boundary point k = (0.5, 0.5, 0)", "distance_to_the_next_valence_band_eV": 0.48}, "ground_state": {"method": "r²SCAN", "program": "dft", "energy_above_hull_meV_per_atom": 46, "magnetic_order": "none"}, "notes_on_the_results": {"notes": ["The remaining notes are on the crystal's structure and ground state.", "Another structure of this formula, one from the Materials Project in space group P1, lies 17 meV per atom below the crystal."]}, "run_times": {"this_property": ["r²SCAN single point with band energies, 5 runs (6 atoms, 147 k-points): from 8 s (bands at 87 k-points) to 19 s (bands at 320 k-points) on 4 vCPUs (AMD EPYC), summing to 71 s.", "BoltzTraP2, band interpolation and Boltzmann transport (6 atoms, 3 bands, 474 irreducible k-points): 10 s on 4 vCPUs (AMD EPYC).", "Together these used 5.4 vCPU-minutes."]}}